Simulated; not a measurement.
{"series": "Responses to fields and strains: Wurtzites with 4 B on cation sites, in a cell of 48 formula units, as a film at 0% strain", "what_changes": "the host", "about": "These values are gathered from the members' own records, and the series may have further members that aren't given here. A pair of members is compared in the methods that have both. The methods disagree on it if two put it in opposite orders, each by more than any stated margin, and it's otherwise too close to tell if one is within that margin. Signs are counted likewise. A percentage is null where the mean size is within the margin. Agreement between methods doesn't show that they're right.", "quantities": [{"quantity": "the wurtzite phase's static permittivity along c", "methods_and_checks": [{"for": ["AlN", "Al0.75Sc0.25N", "Al0.67Sc0.33N"], "about": "DFT, for one domain at 0 K, from structures that the learned potential PET-MAD proposed. Each functional has its own relaxations. Against measurements, the static permittivity of stress-free cells in r²SCAN+rVV10 had errors of −35 to +15% (9 values) in AlN and its alloys."}, {"for": ["GaN"], "about": "DFT, for one domain at 0 K, from structures that the learned potential PET-MAD proposed. Each functional has its own relaxations. Against measurements, the static permittivity of stress-free cells in r²SCAN+rVV10 had errors of +0 to +1% (2 values) in GaN."}], "members": [{"member": "AlN", "r²SCAN+rVV10": 9.61, "r²SCAN": 9.65, "PBEsol": 10.18, "LDA": 9.89}, {"member": "GaN", "r²SCAN+rVV10": 10.92, "r²SCAN": 11.04, "PBEsol": 11.44, "LDA": 10.93}, {"member": "Al0.75Sc0.25N", "r²SCAN+rVV10": 12.14, "r²SCAN": 12.16, "PBEsol": 13.02, "LDA": 12.81}, {"member": "Al0.67Sc0.33N", "r²SCAN+rVV10": 16.86, "r²SCAN": 16.5, "PBEsol": 18.37, "LDA": 18.35}], "agreement": {"margin": 0.05, "all methods": {"on_each_member's_sign": {"agree": 4, "disagree": 0}, "on_each_pair's_order": {"agree": 6, "disagree": 0}}, "r²SCAN against r²SCAN+rVV10": {"on_each_member's_sign": {"agree": 4, "disagree": 0}, "on_each_pair's_order": {"agree": 6, "disagree": 0}, "mean_difference": -0.045, "mean_absolute_difference_as_percent_of_the_mean_size": 1.1, "mean_absolute_difference_in_changes_between_members_as_percent_of_their_mean_size": 6.4}, "PBEsol against r²SCAN+rVV10": {"on_each_member's_sign": {"agree": 4, "disagree": 0}, "on_each_pair's_order": {"agree": 6, "disagree": 0}, "mean_difference": 0.87, "mean_absolute_difference_as_percent_of_the_mean_size": 7.0, "mean_absolute_difference_in_changes_between_members_as_percent_of_their_mean_size": 14.3}, "LDA against r²SCAN+rVV10": {"on_each_member's_sign": {"agree": 4, "disagree": 0}, "on_each_pair's_order": {"agree": 6, "disagree": 0}, "mean_difference": 0.613, "mean_absolute_difference_as_percent_of_the_mean_size": 4.9, "mean_absolute_difference_in_changes_between_members_as_percent_of_their_mean_size": 21.0}}}, {"quantity": "the wurtzite phase's e33, in C/m²", "methods_and_checks": [{"for": ["AlN", "Al0.75Sc0.25N", "Al0.67Sc0.33N"], "about": "DFT, for one domain at 0 K, from structures that the learned potential PET-MAD proposed. Each functional has its own relaxations. Against measurements, the constants e of stress-free cells in r²SCAN+rVV10 had errors of −13 to +24% (14 values) in AlN and its alloys."}, {"for": ["GaN"], "about": "DFT, for one domain at 0 K, from structures that the learned potential PET-MAD proposed. Each functional has its own relaxations. This quantity wasn't checked against measurements in GaN."}], "members": [{"member": "AlN", "r²SCAN+rVV10": 1.39, "r²SCAN": 1.34, "PBEsol": 1.51, "LDA": 1.58}, {"member": "GaN", "r²SCAN+rVV10": 0.6, "r²SCAN": 0.51, "PBEsol": 0.62, "LDA": 0.69}, {"member": "Al0.75Sc0.25N", "r²SCAN+rVV10": 2.24, "r²SCAN": 2.15, "PBEsol": 2.38, "LDA": 2.53}, {"member": "Al0.67Sc0.33N", "r²SCAN+rVV10": 2.14, "r²SCAN": 2.04, "PBEsol": 2.34, "LDA": 2.58}], "agreement": {"margin": 0.015, "all methods": {"on_each_member's_sign": {"agree": 4, "disagree": 0}, "on_each_pair's_order": {"agree": 5, "disagree": 1}}, "r²SCAN against r²SCAN+rVV10": {"on_each_member's_sign": {"agree": 4, "disagree": 0}, "on_each_pair's_order": {"agree": 6, "disagree": 0}, "mean_difference": -0.0825, "mean_absolute_difference_as_percent_of_the_mean_size": 5.2, "mean_absolute_difference_in_changes_between_members_as_percent_of_their_mean_size": 2.6}, "PBEsol against r²SCAN+rVV10": {"on_each_member's_sign": {"agree": 4, "disagree": 0}, "on_each_pair's_order": {"agree": 6, "disagree": 0}, "mean_difference": 0.12, "mean_absolute_difference_as_percent_of_the_mean_size": 7.5, "mean_absolute_difference_in_changes_between_members_as_percent_of_their_mean_size": 9.9}, "LDA against r²SCAN+rVV10": {"on_each_member's_sign": {"agree": 4, "disagree": 0}, "on_each_pair's_order": {"agree": 5, "disagree": 1}, "mean_difference": 0.252, "mean_absolute_difference_as_percent_of_the_mean_size": 15.9, "mean_absolute_difference_in_changes_between_members_as_percent_of_their_mean_size": 20.3}}}, {"quantity": "the wurtzite phase's d33 with its plane clamped, in pm/V", "methods_and_checks": [{"for": ["AlN", "Al0.75Sc0.25N", "Al0.67Sc0.33N"], "about": "DFT, for one domain at 0 K, from structures that the learned potential PET-MAD proposed. Each functional has its own relaxations. Against measurements, the constants d of stress-free cells in r²SCAN+rVV10 had errors of −22 to +28% (9 values) in AlN and its alloys."}, {"for": ["GaN"], "about": "DFT, for one domain at 0 K, from structures that the learned potential PET-MAD proposed. Each functional has its own relaxations. This quantity wasn't checked against measurements in GaN."}], "members": [{"member": "AlN", "r²SCAN+rVV10": 3.51, "r²SCAN": 3.38, "PBEsol": 4.12, "LDA": 4.11}, {"member": "GaN", "r²SCAN+rVV10": 1.43, "r²SCAN": 1.25, "PBEsol": 1.55, "LDA": 1.61}, {"member": "Al0.75Sc0.25N", "r²SCAN+rVV10": 9.18, "r²SCAN": 8.69, "PBEsol": 10.82, "LDA": 11.3}, {"member": "Al0.67Sc0.33N", "r²SCAN+rVV10": 10.96, "r²SCAN": 10.39, "PBEsol": 13.7, "LDA": 14.57}], "agreement": {"margin": 0.05, "all methods": {"on_each_member's_sign": {"agree": 4, "disagree": 0}, "on_each_pair's_order": {"agree": 6, "disagree": 0}}, "r²SCAN against r²SCAN+rVV10": {"on_each_member's_sign": {"agree": 4, "disagree": 0}, "on_each_pair's_order": {"agree": 6, "disagree": 0}, "mean_difference": -0.343, "mean_absolute_difference_as_percent_of_the_mean_size": 5.5, "mean_absolute_difference_in_changes_between_members_as_percent_of_their_mean_size": 4.8}, "PBEsol against r²SCAN+rVV10": {"on_each_member's_sign": {"agree": 4, "disagree": 0}, "on_each_pair's_order": {"agree": 6, "disagree": 0}, "mean_difference": 1.28, "mean_absolute_difference_as_percent_of_the_mean_size": 20.4, "mean_absolute_difference_in_changes_between_members_as_percent_of_their_mean_size": 25.9}, "LDA against r²SCAN+rVV10": {"on_each_member's_sign": {"agree": 4, "disagree": 0}, "on_each_pair's_order": {"agree": 6, "disagree": 0}, "mean_difference": 1.63, "mean_absolute_difference_as_percent_of_the_mean_size": 26.0, "mean_absolute_difference_in_changes_between_members_as_percent_of_their_mean_size": 34.5}}}, {"quantity": "the wurtzite phase's thickness coupling kt², in %", "methods_and_checks": [{"for": ["AlN", "Al0.75Sc0.25N", "Al0.67Sc0.33N"], "about": "DFT, for one domain at 0 K, from structures that the learned potential PET-MAD proposed. Each functional has its own relaxations. Against measurements, the coupling of stress-free cells in r²SCAN+rVV10 had errors of −4 to +94% (7 values) in AlN and its alloys."}, {"for": ["GaN"], "about": "DFT, for one domain at 0 K, from structures that the learned potential PET-MAD proposed. Each functional has its own relaxations. This quantity wasn't checked against measurements in GaN."}], "members": [{"member": "AlN", "r²SCAN+rVV10": 5.4, "r²SCAN": 5.0, "PBEsol": 6.5, "LDA": 6.9}, {"member": "GaN", "r²SCAN+rVV10": 0.9, "r²SCAN": 0.7, "PBEsol": 0.9, "LDA": 1.1}, {"member": "Al0.75Sc0.25N", "r²SCAN+rVV10": 16.1, "r²SCAN": 14.8, "PBEsol": 18.3, "LDA": 20.1}, {"member": "Al0.67Sc0.33N", "r²SCAN+rVV10": 13.6, "r²SCAN": 12.7, "PBEsol": 16.5, "LDA": 18.8}], "agreement": {"margin": 0.15, "all methods": {"on_each_member's_sign": {"agree": 4, "disagree": 0}, "on_each_pair's_order": {"agree": 6, "disagree": 0}}, "r²SCAN against r²SCAN+rVV10": {"on_each_member's_sign": {"agree": 4, "disagree": 0}, "on_each_pair's_order": {"agree": 6, "disagree": 0}, "mean_difference": -0.7, "mean_absolute_difference_as_percent_of_the_mean_size": 7.8, "mean_absolute_difference_in_changes_between_members_as_percent_of_their_mean_size": 7.1}, "PBEsol against r²SCAN+rVV10": {"on_each_member's_sign": {"agree": 4, "disagree": 0}, "on_each_pair's_order": {"agree": 6, "disagree": 0}, "mean_difference": 1.55, "mean_absolute_difference_as_percent_of_the_mean_size": 17.2, "mean_absolute_difference_in_changes_between_members_as_percent_of_their_mean_size": 18.2}, "LDA against r²SCAN+rVV10": {"on_each_member's_sign": {"agree": 4, "disagree": 0}, "on_each_pair's_order": {"agree": 6, "disagree": 0}, "mean_difference": 2.73, "mean_absolute_difference_as_percent_of_the_mean_size": 30.3, "mean_absolute_difference_in_changes_between_members_as_percent_of_their_mean_size": 32.5}}}, {"quantity": "the wurtzite phase's C33, in GPa", "methods_and_checks": [{"for": ["AlN", "Al0.75Sc0.25N", "Al0.67Sc0.33N"], "about": "DFT, for one domain at 0 K, from structures that the learned potential PET-MAD proposed. Each functional has its own relaxations. Against measurements, the stiffness of stress-free cells in r²SCAN+rVV10 had errors of −16 to +14% (19 values) in AlN and its alloys."}, {"for": ["GaN"], "about": "DFT, for one domain at 0 K, from structures that the learned potential PET-MAD proposed. Each functional has its own relaxations. Against measurements, the stiffness of stress-free cells in r²SCAN+rVV10 had errors of −2 to +5% (5 values) in GaN."}], "members": [{"member": "AlN", "r²SCAN+rVV10": 396.0, "r²SCAN": 394.0, "PBEsol": 367.0, "LDA": 385.0}, {"member": "GaN", "r²SCAN+rVV10": 417.0, "r²SCAN": 410.0, "PBEsol": 397.0, "LDA": 426.0}, {"member": "Al0.75Sc0.25N", "r²SCAN+rVV10": 244.0, "r²SCAN": 248.0, "PBEsol": 220.0, "LDA": 224.0}, {"member": "Al0.67Sc0.33N", "r²SCAN+rVV10": 196.0, "r²SCAN": 197.0, "PBEsol": 171.0, "LDA": 177.0}], "agreement": {"margin": 1.5, "all methods": {"on_each_member's_sign": {"agree": 4, "disagree": 0}, "on_each_pair's_order": {"agree": 6, "disagree": 0}}, "r²SCAN against r²SCAN+rVV10": {"on_each_member's_sign": {"agree": 4, "disagree": 0}, "on_each_pair's_order": {"agree": 6, "disagree": 0}, "mean_difference": -1.0, "mean_absolute_difference_as_percent_of_the_mean_size": 1.1, "mean_absolute_difference_in_changes_between_members_as_percent_of_their_mean_size": 4.4}, "PBEsol against r²SCAN+rVV10": {"on_each_member's_sign": {"agree": 4, "disagree": 0}, "on_each_pair's_order": {"agree": 6, "disagree": 0}, "mean_difference": -24.5, "mean_absolute_difference_as_percent_of_the_mean_size": 7.8, "mean_absolute_difference_in_changes_between_members_as_percent_of_their_mean_size": 3.4}, "LDA against r²SCAN+rVV10": {"on_each_member's_sign": {"agree": 4, "disagree": 0}, "on_each_pair's_order": {"agree": 6, "disagree": 0}, "mean_difference": -10.2, "mean_absolute_difference_as_percent_of_the_mean_size": 4.7, "mean_absolute_difference_in_changes_between_members_as_percent_of_their_mean_size": 11.7}}}]}